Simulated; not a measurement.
{"step": "Al(CH3CH(CH2)CH3)3* → Al(CH3CH(CH2)CH3)2* + CH3CH(CH2)CH3*", "covered_by": "chd*, 2 in the cell, or 1.2 a nm²", "abbreviations": {"CH3CH(CH2)CH3": "isobutyl, C4H9", "chd": "1,3-cyclohexadiene, C6H8"}, "face": "RuAl(100)", "about": "Part of a network of reactions for the thermal atomic layer deposition of RuAl on itself. The slab was cut from the crystal at rev-vdW-DF2's lattice (a = 2.993 Å), and is 8.8 Å thick, with its lowest 57% of atoms held and Al outermost. In rev-vdW-DF2 it had the lowest surface energy of 8 endings of 5 low-index faces that aren't polar, each in its smallest cell, at chemical potentials midway between those of the film's equilibria with its two neighbouring solids. In rev-vdW-DF2's tests of this slab with Cl, CO and an adatom, a finer k-mesh than the energies' moved an energy of adsorption by up to 0.02 eV (0.9%), a wider cell (where the site was the same) by 0.02 eV (0.9%), and more held layers by 0.02 eV (1.2%), where the percentages are of those energies' mean size.", "method": "Plane-wave PAW DFT in our DFT code. rev-vdW-DF2 made the structures and vibrations, from starts that learned potentials proposed, and r²SCAN+rVV10, optB88-vdW and RPBE are single points on those structures. optB88-vdW is close kin to rev-vdW-DF2, so their agreement shows little. RPBE has no dispersion, so it binds large fragments too weakly, to the slab and to each other. A star marks what is adsorbed. Energies are electronic, with no zero-point energy unless they say so. PET-MAD ran with D3 dispersion. The slab is Al72Ru54, with its lowest 72 atoms held, in a cell of 1.61 nm² by 30 Å, with a dipole correction. Its k-mesh is 2×2 shifted for structures and 3×3 for energies, which are extrapolated from a Gaussian smearing of 0.2 eV. Each energy had a search for lower electronic states. rev-vdW-DF2's also tested for a magnet, and the other methods have spin only where it found one. In a bond or a structure the slab's atoms are marked (s) and the layer's (l), and z is from the slab's highest atom under the layer alone. Atoms count as bonded within 1.22 times the sum of their covalent radii plus 0.1 Å, and hollows of different stacking aren't told apart. Wavenumbers are with the slab held still, so by the reduced mass the stretch of a bond to one of its atoms is too low, by up to about half where that atom is much the lighter. The layer is held still too, so the stretch of a heavy atom's bond to one of its light atoms can be several times too low. The layer's copies are spectators, and whatever the equation names is added to them. Every structure has that same count, which stay whole on the slab but are arranged anew, and its energy is taken against the layer alone, as its own search arranged it, which needn't be the lowest way. What is added can squeeze the spectators into the rest of a small cell, which can cost more than on a wide face at this coverage. Only a metal atom that is added, bare or in a complex, may bond to spectators, and not if one of its ligands is their like. Any other bond to one counts as another species, and so as another step. Whether such a layer would form, or last at a process's temperature, isn't tested here. Each reactant and product is at its lowest found, in a cell of its own with the whole layer. But Al(CH3CH(CH2)CH3)3* was sought by landing the free molecule, so a lower form may lie behind a barrier. A path may pass through such a form, and the values still count from the given one.", "the_layer_alone_in_rev-vdW-DF2": {"copies_by_their_bonds": {"C to 1 Al (×3)": 2}}, "search": "The learned potential PET-MAD began 18 scans and 40 guesses with the bonds half made, tried tops in 160 further arrangements of the spectators, and refined the lowest. A further search put DFT's top on the clean face among the spectators. DFT tried only the lowest few paths, and a lower one may exist. Moves between sites, of the spectators too, are taken to be faster than the step.", "known_errors": ["Against 15 barriers of small molecules on Ru, Rh, Ir and NiAl, derived from measurements (three are those of functionals that match molecular beams, one of them RPBE), the mean absolute error was 0.41 eV (46% of the mean size) in rev-vdW-DF2, 0.50 (55%) in r²SCAN+rVV10, 0.35 (39%) in optB88-vdW and 0.16 (18%) in RPBE. On average rev-vdW-DF2 put the 7 from the gas 0.56 eV (77%) too low, the 5 splittings on the surface 0.29 eV (31%) too low and the 3 recombinations 0.28 eV (22%) too high. In rev-vdW-DF2, 29 differences between them of over 0.2 eV (0.87 on average) were 58% off, and 86% had the right sign. So rev-vdW-DF2 missed our pass mark (0.2 eV and 25%, with differences under 50% off and 85% right in sign). RPBE met it. Trends between faces are barely tested. No measured case had a halogen, a precursor or a large ligand, or was on Mo or a silicide.", "In all 26 whole reactions that were checked against tabulated enthalpies (of metal halides, carbonyls and RuO₄), all four methods put the way from the gaseous precursor to the film too far uphill, by a mean 1.6 to 1.9 eV a molecule (47% to 57% of the mean size). Their spread doesn't show this error, and how it's shared among the steps is unknown.", "That check is of clean faces. Among spectators only two values were checked, water's binding among O on Ru and CO's barrier to burning among O on Rh (with 0.44 of a layer, against the measured 0.5), and the mean absolute error was 0.18 eV (20% of the mean size) in rev-vdW-DF2, 0.33 (37%) in r²SCAN+rVV10, 0.18 (21%) in optB88-vdW and 0.27 (30%) in RPBE. These are too few for a pass.", "A lower arrangement may exist. A fragment that is no step's reactant has seldom had such a start.", "Of 161 random states and tops on covered faces, a search twice as long from another seed found one lower by over 0.1 eV for 29 (18%), by 1.12 eV at most, and only a higher one for 25. It found one for 1 of the 2 that had none.", "In 14 random cases with no spin in the narrower cells, VASP's r²SCAN+rVV10 gave the saddles' heights over their two ends within 0.008 eV of this program's on average (1.0% of their mean size), and 0.04 eV at worst."], "outcome": "On the lowest proposed path DFT couldn't converge this step's saddle, so the barrier is only an estimate, which may be too high or too low. The top is no stationary point: DFT relaxed it with its reacting coordinates held where PET-MAD's path was highest, and with springs on any other bond within the adsorbate that was about to part. ", "top_above_the_reactants_eV": {"clean": {"rev-vdW-DF2": 0.71, "r²SCAN+rVV10": 1.01, "optB88-vdW": 0.62, "RPBE": 0.34}}, "top_above_the_free_molecule_eV": {"clean": {"rev-vdW-DF2": -0.97, "r²SCAN+rVV10": -0.82, "optB88-vdW": -1.16, "RPBE": 0.55}}, "in_rev-vdW-DF2": {"apart": {"Al(CH3CH(CH2)CH3)3*": "no bond to the slab"}, "at_the_top": {"bonds_to_the_slab_Å": "none, and the nearest contact is 2.25 Å", "own_bonds_Å": {"Al1–C2": 1.98, "C2–C5": 1.54, "C5–C7": 1.53, "C5–C11": 1.53, "Al1–C15": 2.0, "C15–C18": 1.54, "C18–C20": 1.53, "C18–C24": 1.53, "Al1–C28": 2.0, "C28–C31": 1.54, "C31–C33": 1.53, "C31–C37": 1.53}, "bader_charge_e": -0.25, "bader_charges_e": {"Al1": 2.15, "C2": -0.7, "C5": 0.09, "C7": 0.02, "C11": 0.02, "C15": -0.67, "C18": 0.1, "C20": 0.01, "C24": 0.01, "C28": -0.68, "C31": 0.09, "C33": 0.02, "C37": 0.02}, "work_function_eV": {"the_layer_alone": 3.52, "with_it": 3.4}, "to_the_nearest_spectators_Å": ["H30–H(l) 2.13", "H32–H(l) 2.15"]}}, "notes": ["Al(CH3CH(CH2)CH3)3* is bound differently on the clean face (Al to 4 Al and 1 Ru; C to 1 Al (×2); H to 1 Al), so the two faces' values are of unlike states.", "The two faces' tops are bound in unlike ways, so their difference includes a change of path.", "In RPBE the reactant lies above the free molecule at this structure, so barriers and rates from that state mean little there."], "doubts": ["The barrier to getting through the layer from the gas has no estimate here, and may be what limits this step."], "notes_on_the_results": {"doubts": ["Another path has a saddle in rev-vdW-DF2, at +0.69 eV from this top."]}, "run_times": ["a search for a fragment's layers with the learned potential PET-MAD (252 atoms): 9,763 s on 16 vCPUs (AMD EPYC).", "anneals by molecular dynamics, and relaxations with a learned potential, and not DFT (154 atoms): 64 s on one shared H100.", "relaxations with a learned potential, and not DFT (154 atoms): 2 s on one shared H100.", "rev-vdW-DF2 relaxation of a slab in our DFT code, 4 runs (154 atoms): 244 to 289 s each on 16 vCPUs (AMD EPYC).", "rev-vdW-DF2 single point on a slab in our DFT code, with a search for lower electronic states, 4 runs (154 to 194 atoms): 85 to 559 s each on 16 vCPUs (AMD EPYC, Intel Xeon).", "a search for a fragment's poses with the learned potential PET-MAD (166 atoms): 1,411 s on 16 vCPUs (AMD EPYC).", "a search for a step's saddles with the learned potential PET-MAD, 3 runs (166 to 194 atoms): 3,794 to 9,215 s each on 16 vCPUs (AMD EPYC, Intel Xeon).", "a search for a fragment's poses among spectators with the learned potential PET-MAD (194 atoms): 1,019 s on 16 vCPUs (AMD EPYC).", "rev-vdW-DF2 search for a saddle and its ends in our DFT code, with the learned potential PET-MAD choosing the steps (194 atoms): 7,328 s on 16 vCPUs (Intel Xeon).", "r²SCAN+rVV10 single point on a slab in our DFT code, with a search for lower electronic states, 2 runs (154 to 194 atoms): 306 to 427 s each on 16 vCPUs (AMD EPYC, Intel Xeon).", "optB88-vdW single point on a slab in our DFT code, with a search for lower electronic states, 2 runs (154 to 194 atoms): 130 to 399 s each on 16 vCPUs (AMD EPYC, Intel Xeon).", "RPBE single point on a slab in our DFT code, with a search for lower electronic states, 2 runs (154 to 194 atoms): 95 to 213 s each on 16 vCPUs (AMD EPYC, Intel Xeon).", "rev-vdW-DF2 force constants of an adsorbate by finite differences in our DFT code, 7 runs (194 atoms): 1,061 to 2,652 s each on 16 vCPUs (AMD EPYC, Intel Xeon)."]}